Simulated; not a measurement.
{"formula": "Eu2CuO4", "space_group": "I4/mmm", "property": "magnetic ground state among collinear orders", "method": {"name": "r²SCAN", "program": "dft", "known_error": "On compounds whose moments are Eu's in our tests, it told rightly whether a magnet has a net moment or is an antiferromagnet in 40 of 65, gave a net moment to 25 of the 51 antiferromagnets, and gave moments to all 6 that have no magnetic order. Its competing phases and elements may have used any of our builds. Put on one zero, their energies agreed within 0.13 meV per atom in nine of ten, but about one magnetic run in fifty ended in another state."}, "notes": ["The moments are spins alone, and a site's is that within a sphere whose radius is about 0.4 of its atom's shortest bond.", "r²SCAN puts Eu's filled 4f levels too high, which narrows the gap of a compound of divalent Eu or closes it, and its volume can be 5% too small. It also binds trivalent Eu too weakly, by about 0.6 eV for each Eu atom beyond its usual error, in our test against measurement.", "Beside the open 4f shell of trivalent Ce, Eu or Yb, the gap in r²SCAN usually opens at the 4f levels, and was 4 to 8 times too narrow in our tests on five oxides."], "caution": "Some of these results are doubtful; see the notes after them.", "values": {"magnetic_order": "antiferromagnetic", "kind_of_order_is_decided_in_this_method": true, "net_moment_μB_per_formula_unit": 0.0, "site_moments_μB": {"Eu": [5.95, -5.95], "Cu": [0.48, -0.48]}, "list_of_orders": [{"order": "the ground state's order (spins opposed in all of the Cu–Cu pairs at 3.88 Å, none of the Eu–Eu pairs at 3.53 Å, half at 3.67 Å and none of the Cu–Eu pairs at 4.20 Å)", "energy_meV_per_magnetic_atom": -15.2}, {"order": "spins opposed in all of the Cu–Cu pairs at 3.88 Å, none of the Eu–Eu pairs at 3.53 Å, half at 3.67 Å and all of the Cu–Eu pairs at 4.20 Å", "energy_meV_per_magnetic_atom": -14.6}, {"order": "parallel spins (no moment on Cu)", "energy_meV_per_magnetic_atom": 0}]}, "structure": {"cell": {"a": 3.885, "c": 11.935}, "sites": [["Eu", "4e", 0, 0, 0.3515], ["Cu", "2a", 0, 0, 0], ["O", "4c", 0, 0.5, 0], ["O", "4d", 0, 0.5, 0.25]], "relaxed_in": "r²SCAN", "starting_structure": "a calculated one from the Materials Project"}, "measured": ["The measured magnetic order of its Cu atoms is antiferromagnetic, in a non-collinear pattern (quoted by Armitage et al., arXiv:0906.2931, 2009).", "A real order can be non-collinear, or repeat over a longer distance than any of the few arrangements that are calculated."], "ground_state": {"method": "r²SCAN", "program": "dft", "energy_above_hull_meV_per_atom": 0}, "notes_on_the_results": {"notes": ["By their coarse meshes of k-points, the list's energies can be several meV off.", "Its Eu has a moment of about 6 μB, which marks it as trivalent, or nearly so. The real trivalent ion has no moment in its ground state, since its orbital moment, which is left out here, cancels its spin. r²SCAN also puts its one empty majority-spin 4f level at or just above the Fermi level, which closes any real gap or makes it far too narrow.", "Spins are parallel out to 3.54 Å, and opposed in half of the Eu–Eu pairs at 3.66 Å and in all at 3.89 Å. The spins form alternating (110) layers, 2.7 Å apart. The pairs of Cu spins that O bridges at over 140° are Cu–O–Cu at 3.89 Å (180°), all opposed.", "This is the lowest state found from ten collinear starts. The list's distances and energies, per Eu, are from rougher runs with fewer k-points, on the structure relaxed from parallel spins. With the two compared states relaxed and with the full k-points, this state lies 16.6 meV per Eu below parallel spins. The list leaves out further states, from +4.4 up."]}}